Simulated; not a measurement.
{"formula": "Sc0.65In0.35NbO4", "space_group": "P2/c", "property": "random alloy", "of": {"alloy": "Sc1-xInxNbO4", "x": 0.35}, "method": {"name": "r²SCAN on a special quasirandom cell of 120 atoms, at 0 K and without the entropy of mixing; the gap is HSE06's without spin–orbit coupling, self-consistent on one k-point, plus what a dense mesh adds in the end members, and with degenerate band edges averaged", "program": "The DFT code, and icet 4.0 for the arrangement"}, "notes": ["In our tests two codes' mixing energies differed by up to 1.3 meV per atom, which here would be 0.03 eV in the interaction parameter.", "The distances are means over each shared site's 6 nearest atoms.", "Our list of phases has no other structure of this formula, so none was compared.", "Coordinates of k are in the reciprocal axes of the conventional cell."], "caution": "Some of these results are doubtful; see the notes after them.", "values": {"band_gap_eV": 5.04, "band_gap_with_spin_orbit_eV": 5.04, "gap_type": null, "bowing_at_this_x_eV": null, "end_members_gaps_in_this_structure_eV": {"ScNbO4": 5.13, "InNbO4": 4.81}, "mixing_energy_meV_per_atom": 2.3, "interaction_parameter_eV_per_shared_site": 0.06, "formation_energy_eV_per_atom": -3.06, "density_g_per_cm3": 5.31, "volume_Å3_per_atom": 11.8, "volume_above_vegards_law_percent": 0.0, "mean_nearest_neighbour_distances_Å": {"Sc–O": 2.12, "In–O": 2.17}}, "structure": {"cell": {"a": 4.836, "b": 5.727, "c": 5.114, "beta": 91.05}, "sites": [[{"Sc": 0.65, "In": 0.35}, "2e", 0, 0.1825, 0.25], ["Nb", "2f", 0.5, 0.6821, 0.25], ["O", "4g", 0.2377, 0.1159, 0.5949], ["O", "4g", 0.2827, 0.3951, 0.0618]], "relaxed_in": "r²SCAN", "starting_structure": "one between the relaxed ScNbO4 and InNbO4, both begun in the structure of ScNbO4, which is a calculated one from the Materials Project"}, "ground_state": {"method": "r²SCAN", "program": "dft", "energy_above_hull_meV_per_atom": 2}, "notes_on_the_results": {"notes": ["The conduction bottom has only 48% of its weight at zone-boundary point k = (0, 0.5, 0), unlike an end member's, so the gap counts as neither direct nor indirect. It may be narrower in a larger cell.", "The bowing has no value, since a band edge is unlike the end members'. Taken as they stand, the gaps would give 1.20 eV.", "That figure is of the gap from near k = (0.31, 0, −0.26) to zone-boundary point k = (0, 0.5, 0), which is 5.56 eV in ScNbO4 and 4.88 in InNbO4.", "The structure is the supercell's average, in ScNbO4's symmetry, and the atoms lie up to 0.06 Å from its sites. A learned potential took the relaxation's first steps, and DFT finished it.", "The formation energy is relative to hcp Sc (ferromagnetic in r²SCAN, unlike the real metal; the moments lower it by about 40 meV per atom), tetragonal In, bcc Nb and O₂ molecules."], "on_the_method": {"known_error": "In our tests on 35 oxides of early transition metals to which it gave over 4 eV, HSE06's gap was always wider than the measured one, mostly an edge of absorption, by 1.0 eV on average."}}, "run_times": {"this_property": ["r²SCAN single point, 7 runs (12 atoms): from 6 s (80 k-points) to 13 s (256 k-points) on 4 vCPUs, summing to 67 s.", "r²SCAN relaxation, 4 runs (12 atoms): from 8 s (48 k-points, 2 steps) to 13 s (72 k-points, 7 steps) on 4 vCPUs, summing to 43 s.", "r²SCAN relaxation (120 atoms, 2×2×2 k-mesh, 5 steps): 84 s on 16 vCPUs (AMD EPYC).", "r²SCAN single point with band energies, 7 runs (12 atoms): from 5 s (10 k-points, bands at 13 k-points) to 14 s (72 k-points, bands at 31 k-points) on 4 vCPUs, summing to 64 s.", "r²SCAN single point with band energies, 2 runs: 8 s (12 atoms, 72 k-points, bands at 149 k-points) and 70 s (120 atoms, 1 k-point, bands at 14 k-points) on 16 vCPUs (AMD EPYC).", "The learned potential PET-MAD, first guess at the structure, which DFT may not use (12 atoms): 18 s on 4 vCPUs (AMD EPYC).", "The learned potential PET-MAD, relaxations of the shaken end members, with the choice of their supercell (120 atoms): 76 s on 4 vCPUs (AMD EPYC).", "HSE06 single point with band energies, 4 runs (12 atoms, bands at 13 k-points): from 16 s (36 k-points) to 30 s (10 k-points) on 16 vCPUs (AMD EPYC), summing to 98 s.", "icet and the learned potential PET-MAD, search for a special quasirandom structure, and its relaxation to start DFT from (120 atoms): 62 s on 4 vCPUs (AMD EPYC).", "r²SCAN+SOC single point with band energies, 2 runs (12 atoms, 10 k-points, bands at 13 k-points): 10 to 11 s each on 4 vCPUs (AMD EPYC).", "HSE06 single point with unfolded bands (120 atoms, 1 k-point, bands at 13 k-points): 65 min on 16 vCPUs (AMD EPYC).", "Together these used 19 vCPU-hours.", "Its runs, timed or not, include those on its pure end members."]}}